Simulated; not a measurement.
{"formula": "K4Ru2OCl10", "space_group": "I4/mmm", "property": "point defect", "of": {"defect": "Cl vacancy", "site": ["Cl", "4e", 0, 0, 0.2436]}, "method": {"name": "r²SCAN+rVV10 supercell at one k-point, searched from several starting structures in PBEsol, corrected for its size, and set against HSE06's band edges", "program": "VASP 6.6.1, with our DFT code for the band edges and the permittivity, and pydefect 0.10.1 for the correction", "known_error": "Seven anion vacancies' levels were 0.6 eV from measured ones on average; formation energies were 0.5 eV off for Schottky and Frenkel pairs, nearly all in halides, and a like calculation of neutral oxygen vacancies was 0.8 eV off."}, "notes": ["Charges from +3 to −1 were calculated, in a supercell of 51 atoms whose images lie 9.8 Å apart. There, at one mean-value k-point, away from Γ, VASP relaxed eleven defect structures with PBEsol, and then, with r²SCAN+rVV10, the best at each charge that the defect held. A relaxation stops, often at its first step in the second functional, once it is predicted to gain under 4 meV more in the first or 8 meV in the second, and that gain is counted. One that runs out of steps may have up to 50 meV left. The size correction (after Kumagai and Oba) uses a static permittivity of 6.5 to 8.0 by axis. Of two sites it is on the one that is lowest at a charge of +1, by 0.00 eV in PBEsol. Its other charges were started only there, and on another site its levels may differ.", "This method has missed carriers that trap themselves on low-spin Co in its oxides, so it may miss one on Ru here, and a level near a band edge may in truth be deeper."], "caution": "Some of these results are doubtful; see the notes after them.", "structure": {"cell": {"a": 7.055, "c": 16.827}, "sites": [["K", "4c", 0, 0.5, 0], ["K", "4d", 0, 0.5, 0.25], ["Ru", "4e", 0, 0, 0.1059], ["O", "2a", 0, 0, 0], ["Cl", "4e", 0, 0, 0.2436], ["Cl", "16m", 0.2381, 0.2381, 0.114]], "relaxed_in": "r²SCAN+rVV10", "starting_structure": "a calculated one from the Materials Project"}, "values": {"host_band_gap_eV": 1.56, "stable_charges": [1, 0], "further_charges_may_be_stable": true, "transition_levels": [{"charges": "+1/0", "above_valence_band_eV": null, "below_conduction_band_eV": null}], "formation_energy_with_fermi_level_at_valence_band_top_eV": {"+1": -0.39, "0": null}, "formation_energy_with_fermi_level_in_mid_gap_eV": null, "growth_for_these_energies": {"chemical_potentials_from_elements_at_0_K_eV": {"Cl": -1.18}, "in_equilibrium_with": ["solid KCl from the Materials Project", "solid RuO₂ from the Materials Project", "solid K₃Ru₂Cl₉ (structure by analogy)"]}}, "ground_state": {"method": "r²SCAN+rVV10", "program": "our DFT code", "energy_above_hull_meV_per_atom": 0, "magnetic_order": "none"}, "notes_on_the_results": {"notes": ["Aligned by the mean electrostatic potential, HSE06's valence-band top lies 0.77 eV below r²SCAN+rVV10's, and its conduction-band bottom 0.08 eV above r²SCAN+rVV10's, whose gap is 0.72 eV with the supercell's settings. Unless it is said below, a deep level stays put while those edges move, so its depth changes by that edge's shift.", "The level (+1/0) isn't settled: at a charge of 0, not every starting structure settled in the search for a distortion that traps its electron. It isn't known whether the defect can turn negative. It isn't clear whether one of its orbitals shifts with a band edge from r²SCAN to HSE06, which leaves its level (+2/+1) unsettled.", "At a charge of +1, its nearest Ru (at first 2.32 Å away) moves about 0.15 Å outwards. At a charge of +2, with one unpaired electron and 90% of the atoms' spin on six Ru, its nearest Ru (at first 2.32 Å away) moves about 0.1 Å outwards.", "By these energies the crystal can't form from Cl₂ and O₂ at 1000 K and 1 bar (−1.20 eV for Cl and −1.10 eV for O), so the growth that needs the least of those gases is taken, whether or not it is the best.", "The following capture's numbers are only for information, and aren't settled, since the energy of one of its two charges isn't. At a charge of +1 the defect can capture a hole from the valence-band top, which frees 0.98 eV. Its luminescence isn't settled, since with the atoms held the charge of +2 didn't stay on the defect, so these numbers are only for information. The atoms then move, by 1.5 amu^½ Å in mass-weighted distance, and give 0.67 eV to phonons, so the emission peaks at 0.31 eV. By the forces that set off that motion, the phonons' mean energy is 11 meV, and so the Huang–Rhys factor is 63. That makes the band 0.20 eV wide at half its height in the cold, and 0.44 eV at 300 K. The two states' parabolas cross 0.04 eV up, which is the classical barrier to capture without light. Any error in HSE06's gap passes into these energies.", "These further numbers aren't settled. A state at a charge of 0 isn't counted, since a carrier might trap itself more deeply. If it is counted, then by r²SCAN+rVV10's own states, at +3, +2, +1, 0 and −1, the metastable (+1/0) lies 0.71 eV below the conduction-band bottom, and (+2/0) lies 0.65 eV below the conduction-band bottom. At a charge of 0 the search for a trapped electron found one that is bound by 0.93 eV, but its level reached the gap's other edge, where this method can't follow it. The distortion that traps the electron costs 0.16 eV, so that its light would peak at 0.47 eV.", "At a charge of +2, but for the move of the valence-band top to HSE06's, holes are bound hardly more deeply than in the perfect crystal, if at all, and may lie on the host. So that charge isn't counted. Whether a charge more positive than +1 is stable isn't known, since that turns on an energy that this method can't give.", "These numbers aren't settled, and are only for information. With the Fermi level at the valence-band top, the formation energy came out at 0.73 eV at a charge of +3, −1.37 eV at +2 and 0.93 eV or less at 0. A bound isn't a run's energy, but that of the next charge with a weakly bound carrier added. Counted from the valence-band top, the runs put the level (+2/+1) at 0.98 eV. In mid-gap the formation energy came out at 0.19 eV.", "With the Fermi level at the valence-band top, the formation energy is 2.84 eV at a charge of −1. By these runs that charge is never stable, and in a larger cell the defect may not keep it.", "With the Fermi level less than 0.39 eV above the valence-band top its energy is below zero, so it would form until it had pushed the Fermi level back.", "The remaining notes are on the crystal's structure and ground state.", "At its size, the gap in r²SCAN+rVV10 is typically 20 to 40% too narrow, by our tests, and can be under half the real one."]}, "run_times": {"this_property": ["Our DFT code, r²SCAN single point, 2 runs (17 atoms): 10 s (32 k-points) and 21 s (147 k-points) on 4 vCPUs (AMD EPYC).", "Our DFT code, r²SCAN single point with band energies (17 atoms, 75 k-points, bands at 36 k-points): 9 s on 16 vCPUs (AMD EPYC).", "Our DFT code, r²SCAN single point with band energies (17 atoms, 75 k-points, bands at 14 k-points): 19 s on 4 vCPUs (AMD EPYC).", "Our DFT code, HSE06 single point with band energies (17 atoms, 32 k-points, bands at 1 k-point): 99 s on 16 vCPUs (AMD EPYC).", "Our DFT code, r²SCAN single point with band energies (17 atoms, 75 k-points, bands at 4 k-points): 17 s on 4 vCPUs (Intel Xeon).", "Our DFT code, r²SCAN DFPT Γ-point phonons, permittivity and Born charges with their ground state (17 atoms, 147 k-points, further k-points of its own for the field's response): 84 s on 16 vCPUs (AMD EPYC).", "pydefect, finite-size charge corrections, 23 runs: 2 to 4 s each on 4 vCPUs (AMD EPYC), summing to 66 s.", "Its runs, timed or not, include those on the perfect crystal, and any on an element, but not those behind its hull of competing phases."]}}